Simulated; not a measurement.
{"formula": "BaPdTeO6", "space_group": "P312", "property": "point defect", "of": {"defect": "K on Ba's site"}, "method": {"name": "r²SCAN supercell at one k-point, searched from several starting structures in PBEsol, relaxed in VASP, given its energies by single points in our DFT code, corrected for its size, and set against HSE06's band edges", "program": "VASP 6.6.1 for the supercells' structures, with our DFT code for their energies, our DFT code for the band edges and the permittivity, and pydefect 0.10.1 for the correction", "known_error": "Twenty-four acceptors' levels were 0.26 eV from measured ones on average, and mostly too deep, and localised holes were up to 0.8 eV too deep; formation energies were 0.5 eV off for Schottky and Frenkel pairs, nearly all in halides, and a like calculation of neutral oxygen vacancies was 0.8 eV off. All those tests but the oxygen vacancies' had VASP's energies for the supercells, and not our DFT code's. The cells weren't relaxed again in our DFT code, which would usually change the energies only slightly. A capture's relaxation and emission peak are more sensitive to that."}, "notes": ["Charges from +1 to −1 were calculated, in a supercell of 72 atoms whose images lie 10.4 Å apart. There, at one mean-value k-point, away from Γ, VASP relaxed ten defect structures with PBEsol, and then, with r²SCAN, the best at each charge that the defect held. A relaxation stops, often at its first step in the second functional, once it is predicted to gain under 4 meV more in the first or 8 meV in the second, and that gain is counted. One that runs out of steps may have up to 50 meV left. The size correction (after Kumagai and Oba) uses a static permittivity of 7.7 to 11.4 by axis.", "Only the nearest neighbours are listed, so longer bonds may be left out. In such a compound of Pd, HSE06's gap may be too wide as well as too narrow, and the levels' depths err with it. The edges' error also passes into the formation energies of charged states, and of those with a shallow or localised carrier.", "The remaining notes are on the crystal's structure and ground state.", "In our tests on compounds of Rh, Ir, Pd, Pt or Au with oxygen or a halogen, the gap in r²SCAN was typically 30 to 50% narrower than HSE06's, which may itself be too wide."], "caution": "Some of these results are doubtful; see the notes after them.", "structure": {"cell": {"a": 5.22, "c": 5.841}, "sites": [["Ba", "1a", 0, 0, 0], ["Pd", "1d", "1/3", "2/3", 0.5], ["Te", "1f", "2/3", "1/3", 0.5], ["O", "6l", 0.3798, 0.0095, 0.6873]], "relaxed_in": "r²SCAN", "starting_structure": "a calculated one from the Alexandria database"}, "values": {"host_band_gap_eV": 3.32, "stable_charges": [0, -1], "further_charges_may_be_stable": true, "transition_levels": [{"charges": "0/-1", "above_valence_band_eV": 0.64, "below_conduction_band_eV": 2.68, "kind": "hole localised at the defect"}], "formation_energy_with_fermi_level_at_valence_band_top_eV": {"0": 1.85, "-1": 2.49}, "formation_energy_with_fermi_level_in_mid_gap_eV": 0.83, "growth_for_these_energies": {"chemical_potentials_from_elements_at_0_K_eV": {"K": -3.03, "Ba": -6.78}, "in_equilibrium_with": ["solid BaTeO₄ from the Materials Project", "solid PdO from the Materials Project", "solid BaTe₂O₆ from the Materials Project", "solid K₂PdTeO₅ from our own calculations"]}, "unpaired_electrons": {"0": 1, "-1": 0}, "capture_of_a_carrier": {"charge_before": 0, "captures": "electron", "zero_phonon_line_eV": 2.68, "relaxation_energy_eV": 0.54, "mean_phonon_energy_meV": 57, "huang_rhys_factor": 9.4, "classical_barrier_to_nonradiative_capture_eV": 2.14, "emission_peak_if_radiative_eV": 2.15, "emission_width_at_300_K_eV": 0.46}}, "ground_state": {"method": "r²SCAN", "program": "our DFT code", "energy_above_hull_meV_per_atom": 0, "magnetic_order": "none"}, "notes_on_the_results": {"notes": ["Aligned by the mean electrostatic potential, HSE06's valence-band top lies 0.96 eV below r²SCAN's, and its conduction-band bottom 0.40 eV above r²SCAN's, whose gap is 1.97 eV with the supercell's settings. These values leave out spin–orbit coupling, which narrows the ground state's gap by 0.05 eV. Unless it is said below, a deep level stays put while those edges move, so its depth changes by that edge's shift.", "The formation energies and levels are from single points in our DFT code with r²SCAN, at the same k-point, on the structures that VASP relaxed: the perfect cell's and the defect's at charges of +1, 0 and −1, and also as the trapped hole distorts it. The elements' energies are our DFT code's too, as the chemical potentials are. The structures, the spins, the orbitals that decide which states count and the relaxation that follows a capture are VASP's. So are r²SCAN's own gap and band edges above, and the energy by which the perfect crystal traps a carrier, which therefore compares only roughly with the energies here.", "At the level (0/−1) the hole is localised on and around one Pd (one with 6 O neighbours). Its energy is taken from the orbital that it empties, in the distorted cell with that orbital filled, since r²SCAN would spread it out, and moves with the valence-band top from r²SCAN to HSE06. It isn't known whether the defect can turn positive, since no starting structure put a second hole into the first one's distortion.", "At a charge of −1, it has 6 O at 2.70 Å, where Ba had 6 O at 2.68 Å. At a charge of 0 the defect has the localised hole. 39% of its orbital is on one Pd, with 38% in all on two O nearby. The Pd's 6 bonds to O, of 2.01 Å, shorten by between 0.00 and 0.07 Å.", "By these energies the crystal can't form from O₂ at 1000 K and 1 bar (−1.10 eV for O), so the growth that needs the least of that gas is taken, whether or not it is the best.", "At a charge of 0 the defect can capture an electron from the conduction-band bottom, which frees 2.68 eV. The atoms then move, by 1.9 amu^½ Å in mass-weighted distance, and give 0.54 eV to phonons, so the emission peaks at 2.15 eV. Of that relaxation, 0.17 eV is the correction for the cell's size, mostly for the ions' polarisation beyond it. The motion and its forces are only those within the cell. By the forces that set off that motion, the phonons' mean energy is 57 meV, and so the Huang–Rhys factor is 9.4. That makes the band 0.41 eV wide at half its height in the cold, and 0.46 eV at 300 K. The two states' parabolas cross 2.1 eV up, which is the classical barrier to capture without light. Any error in HSE06's gap passes into these energies. Stiff modes rule the phonons' mean energy, so the Huang–Rhys factor is a lower bound. The electron is taken from its band's edge, though by this method it first traps itself in this crystal, by 0.69 eV, which would lower the zero-phonon line by as much. In our tests in GaN, this method's emission peaks were 0.15 to 0.9 eV too low.", "By this method a hole also traps itself in the perfect crystal, by 0.37 eV, so no more than the rest of its depth binds it to the defect.", "With the Fermi level less than 0.83 eV below the conduction-band bottom its energy is below zero, so it would form until it had pushed the Fermi level back."]}, "run_times": {"this_property": ["Our DFT code, r²SCAN single point (9 atoms, 81 k-points): 12 s on 4 vCPUs (Intel Xeon).", "Our DFT code, HSE06 single point with band energies (9 atoms, 81 k-points, bands at 1 k-point): 19 s on 16 vCPUs (AMD EPYC).", "Our DFT code, r²SCAN single point with band energies (9 atoms, 180 k-points, bands at 4 k-points): 16 s on 4 vCPUs (Intel Xeon).", "Our DFT code, r²SCAN DFPT Γ-point phonons, permittivity and Born charges with their ground state (9 atoms, 5×5×5 k-mesh, further k-points of its own for the field's response): 25 s on 16 vCPUs (AMD EPYC).", "pydefect, finite-size charge corrections, 13 runs: 2 s each on 4 vCPUs, summing to 26 s.", "Our DFT code, r²SCAN single point, 5 runs (72 atoms, 1 k-point): from 32 s to 2.6 min (spin-polarised) on 4 vCPUs (Intel Xeon), summing to 6.5 min.", "Our DFT code, r²SCAN single point with band energies (9 atoms, 180 k-points, bands at 18 k-points): 25 s on 4 vCPUs (Intel Xeon).", "Its runs, timed or not, include those on the perfect crystal, and any on an element, but not those behind its hull of competing phases."]}}